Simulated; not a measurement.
{"formula": "Ga2TeSe4", "space_group": "I4/m", "property": "lattice thermal conductivity", "of": {"temperature_K": 300}, "method": {"name": "the phonons' Boltzmann equation with three-phonon, four-phonon and isotope scattering, and wave-like tunnelling between branches, on forces from r²SCAN+rVV10", "program": "The DFT code, phono3py 4.13 and FourPhonon 1.3, with our own scripts for the force constants", "known_error": "In our test of r²SCAN near 300 K on 44 crystals that are bonded in three dimensions, it lay typically 13% above single crystals' measured values and 50% above polycrystals', and one in ten was off by a factor of 2."}, "notes": ["The crystal is taken as perfectly ordered, and any mixing of its elements on one kind of site, as in a solid solution, would usually lower the conductivity, and greatly if their masses differ widely.", "The conductivity is a mean over directions, for the perfect lattice as it is at 0 K, whether or not that survives to this temperature.", "The force constants were fitted to the forces in 148 randomly displaced supercells, with Born charges found by perturbation theory with r²SCAN.", "The strongest bonds set the cubic forces' share, which says little of a loosely held atom.", "The carriers' medians are weighted by the heat that each mode carries, and that of the free path needn't be the product of the other two. These medians follow whichever modes still carry the heat, so more scattering can raise them.", "Branches are counted from the lowest at each wavevector.", "The phonons' mesh has 1,782 wavevectors, and a listed mode's share of the heat is that of all its equivalent wavevectors together. The modes nearest Γ also stand for the longer waves that the mesh misses, so their shares, and those of the lowest frequencies, depend on the mesh.", "Tunnelling between branches is in the conductivity, and is left out of the shares of the heat and of the medians.", "The grains' walls are taken to scatter every phonon. The values by axis within one grain include tunnelling.", "Wavevectors q are in the reciprocal axes of the conventional cell.", "The values leave out spin–orbit coupling.", "The remaining notes are on the crystal's structure and ground state.", "The gap in r²SCAN+rVV10 is typically 20 to 30% too narrow, by our tests."], "values": {"conductivity_W_per_m_K": 4.7, "conductivity_by_axis_W_per_m_K": {"a": 3.8, "b": 3.8, "c": 6.5}, "isotopically_pure_conductivity_W_per_m_K": 4.8, "conductivity_in_100_nm_grains_W_per_m_K": 2.8, "conductivity_by_axis_within_one_100_nm_grain_W_per_m_K": {"a": 2.4, "b": 2.4, "c": 3.8}, "frequency_below_which_heat_is_carried_in_100_nm_grains_cm-1": {"50%": 51, "90%": 141}, "percent_of_heat_by_the_lowest_three_branches_in_100_nm_grains": 66, "lattice_thermal_diffusivity_mm2_per_s": 3.1, "isochoric_heat_capacity_MJ_per_m3_K": 1.53, "heat_carriers": {"median_free_path_nm": 52, "median_speed_km_per_s": 1.9, "median_lifetime_ps": 26, "percent_of_heat_capacity_that_carries_half_the_heat": 1.3}, "frequency_below_which_heat_is_carried_cm-1": {"50%": 40, "90%": 104}, "percent_of_heat_by_frequency_cm-1": {"0 to 20": 19, "20 to 40": 29, "40 to 60": 27, "60 to 80": 7, "80 to 100": 7, "100 to 120": 3, "120 to 140": 2, "140 to 160": 2, "over 160": 4}, "percent_of_heat_by_branch": {"1": 24, "2": 23, "3": 32, "4": 2, "5": 4, "6": 2, "7 to 21": 15}, "modes_that_carry_the_most_heat": [{"branch": 3, "at": "q = (1/9, 0, 1/11)", "equivalent_wavevectors": 8, "frequency_cm-1": 24, "speed_km_per_s": 3.6, "lifetime_ps": 75, "percent_of_heat": 3.4}, {"branch": 3, "at": "q = (0, 0, 1/11)", "equivalent_wavevectors": 2, "frequency_cm-1": 20, "speed_km_per_s": 4.1, "lifetime_ps": 180, "percent_of_heat": 2.9}, {"branch": 2, "at": "q = (1/9, 0, 0)", "equivalent_wavevectors": 4, "frequency_cm-1": 10, "speed_km_per_s": 2.1, "lifetime_ps": 280, "percent_of_heat": 2.5}, {"branch": 3, "at": "q = (1/9, 0, 0)", "equivalent_wavevectors": 4, "frequency_cm-1": 16, "speed_km_per_s": 3.2, "lifetime_ps": 100, "percent_of_heat": 2.1}, {"branch": 1, "at": "q = (1/9, 0, 0)", "equivalent_wavevectors": 4, "frequency_cm-1": 9, "speed_km_per_s": 2.0, "lifetime_ps": 240, "percent_of_heat": 2.0}, {"branch": 3, "at": "q = (1/9, 0, 2/11)", "equivalent_wavevectors": 8, "frequency_cm-1": 40, "speed_km_per_s": 3.6, "lifetime_ps": 54, "percent_of_heat": 2.0}, {"branch": 2, "at": "q = (1/9, 0, 1/11)", "equivalent_wavevectors": 8, "frequency_cm-1": 16, "speed_km_per_s": 2.2, "lifetime_ps": 110, "percent_of_heat": 1.9}, {"branch": 3, "at": "q = (1/9, 1/9, 1/11)", "equivalent_wavevectors": 8, "frequency_cm-1": 27, "speed_km_per_s": 3.3, "lifetime_ps": 55, "percent_of_heat": 1.9}], "heat_capacity_weighted_anharmonic_linewidth_percent_of_frequency": 1.2, "cubic_forces_at_classical_thermal_displacements_percent_of_harmonic": 17, "four_phonon_percent_of_heat_carrying_phonons_scattering": 7, "tunnelling_percent_of_conductivity": 1}, "structure": {"cell": {"a": 7.509, "c": 6.402}, "sites": [["Ga", "4d", 0, 0.5, 0.25], ["Te", "2a", 0, 0, 0], ["Se", "8h", 0.1769, 0.3329, 0]], "relaxed_in": "r²SCAN+rVV10", "starting_structure": "a calculated one, made by putting other elements into a structure from the Materials Project or the Crystallography Open Database and relaxing it with the learned potential PET-OMat"}, "ground_state": {"method": "r²SCAN+rVV10", "program": "dft", "energy_above_hull_meV_per_atom": 0, "magnetic_order": "none"}, "notes_on_the_results": {"notes": ["The conductivity would be 9% higher without four-phonon scattering, and unchanged in the relaxation-time approximation.", "Our own correction for the longest sound waves, which phono3py's mesh samples poorly, gives 10% of the conductivity.", "By the fitted force constants, the lowest optical mode at Γ is 83 cm⁻¹, with 55% of its kinetic energy on Ga and 45% on Se; and the lowest mode of the waves that double the cell, at q = (1/2, 0, 1/2), is 44 cm⁻¹, moving the atoms mostly perpendicular to c, with 48% of its kinetic energy on Se, 36% on Te and 16% on Ga. A mode can be low because its atoms are heavy, so these shares needn't show which atom is held most loosely.", "A separate calculation of its harmonic spectrum, by frozen waves, found no imaginary mode at its own wavevectors."]}, "run_times": {"this_property": ["Drawing of randomly displaced supercells: 1 s on 4 vCPUs (Intel Xeon).", "r²SCAN+rVV10 single point, 104 runs: from 6 s (21 atoms, 18 k-points) to 18 s (35 atoms, 12 k-points) on 16 vCPUs, summing to 21 min.", "r²SCAN+rVV10 single point, 48 runs: from 16 s (21 atoms, 12 k-points) to 27 s (28 atoms, 9 k-points) on 4 vCPUs (AMD EPYC), summing to 17 min.", "r²SCAN DFPT permittivity and Born charges with their ground state (7 atoms, 96 k-points, further k-points of its own for the field's response): 13 s on 16 vCPUs (AMD EPYC).", "phono3py and FourPhonon, phonon Boltzmann transport with three-phonon scattering and randomly sampled four-phonon processes, after a fit of force constants to given forces (7 atoms, 1,782 three-phonon q-points): 6.5 min on 16 vCPUs (AMD EPYC).", "Together these used 8.5 vCPU-hours."]}}